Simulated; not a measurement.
{"series": "Ions by the loss of X from ZrCpX3, in the gas", "what_changes": "the ligand X", "about": "These values are gathered from the members' own records, and the series may have further members that aren't given here. A pair of members is compared in the methods that have both. The methods disagree on it if two put it in opposite orders, each by more than any stated margin, and it's otherwise too close to tell if one is within that margin. Signs are counted likewise. A percentage is null where the mean size is within the margin. Agreement between methods doesn't show that they're right.", "quantities": [{"quantity": "the threshold at 0 K of dissociative attachment, with the electron on what is lost, in eV", "methods_and_checks": ["A threshold is the least energy that an electron has to bring for the parts at rest, with no barrier or resonance calculated, and a negative one means that the step gives out energy. Single points in PySCF, in a triple-zeta basis with diffuse functions (quadruple zeta for CCSD(T)), on ωB97X-D3(BJ) structures, with a shared spin–orbit shift and, unless the value is vertical, zero-point energy. A member may never have been made. Each ion has the lowest form that any start reached. Other isomers weren't searched for, and may lie lower. Thresholds of attachment aren't checked against measurements."], "members": [{"member": "e⁻ + ZrCpH3 → ZrCpH2 + H⁻ (X = H)", "ωB97M-V": 2.33, "PBE0-D3(BJ)": 2.39, "r²SCAN-D4": 2.34, "B2GP-PLYP-D3(BJ)": 2.53, "CCSD(T)": 2.39}, {"member": "e⁻ + ZrCpMe3 → ZrCpMe2 + CH3⁻ (X = Me)", "ωB97M-V": 3.04, "PBE0-D3(BJ)": 3.06, "r²SCAN-D4": 3.01, "B2GP-PLYP-D3(BJ)": 3.12}, {"member": "e⁻ + ZrCpF3 → ZrCpF2 + F⁻ (X = F)", "ωB97M-V": 3.1, "PBE0-D3(BJ)": 3.07, "r²SCAN-D4": 3.17, "B2GP-PLYP-D3(BJ)": 3.09}, {"member": "e⁻ + ZrCpCl3 → ZrCpCl2 + Cl⁻ (X = Cl)", "ωB97M-V": 1.11, "PBE0-D3(BJ)": 1.16, "r²SCAN-D4": 1.18, "B2GP-PLYP-D3(BJ)": 1.28}, {"member": "e⁻ + ZrCpBr3 → ZrCpBr2 + Br⁻ (X = Br)", "ωB97M-V": 0.69, "PBE0-D3(BJ)": 0.76, "r²SCAN-D4": 0.75, "B2GP-PLYP-D3(BJ)": 0.94}, {"member": "e⁻ + ZrCp(NH2)3 → ZrCp(NH2)2 + NH2⁻ (X = NH2, amido)", "ωB97M-V": 3.35, "PBE0-D3(BJ)": 3.35, "r²SCAN-D4": 3.32, "B2GP-PLYP-D3(BJ)": 3.41}, {"member": "e⁻ + ZrCp(NMe2)3 → ZrCp(NMe2)2 + NMe2⁻ (X = NMe2, dimethylamido)", "ωB97M-V": 3.07, "PBE0-D3(BJ)": 3.01, "r²SCAN-D4": 2.93, "B2GP-PLYP-D3(BJ)": 3.21}, {"member": "e⁻ + ZrCp(OH)3 → ZrCp(OH)2 + OH⁻ (X = OH, hydroxo)", "ωB97M-V": 3.33, "PBE0-D3(BJ)": 3.31, "r²SCAN-D4": 3.33, "B2GP-PLYP-D3(BJ)": 3.32}], "agreement": {"margin": 0.05, "all methods": {"on_each_member's_sign": {"agree": 8, "disagree": 0}, "on_each_pair's_order": {"agree": 24, "disagree": 2, "too_close_to_tell": 2}}, "PBE0-D3(BJ) against ωB97M-V": {"on_each_member's_sign": {"agree": 8, "disagree": 0}, "on_each_pair's_order": {"agree": 24, "disagree": 0, "too_close_to_tell": 4}, "mean_difference": 0.0112, "mean_absolute_difference_as_percent_of_the_mean_size": 1.5, "mean_absolute_difference_in_changes_between_members_as_percent_of_their_mean_size": 5.0}, "r²SCAN-D4 against ωB97M-V": {"on_each_member's_sign": {"agree": 8, "disagree": 0}, "on_each_pair's_order": {"agree": 25, "disagree": 0, "too_close_to_tell": 3}, "mean_difference": 0.00125, "mean_absolute_difference_as_percent_of_the_mean_size": 2.0, "mean_absolute_difference_in_changes_between_members_as_percent_of_their_mean_size": 7.0}, "B2GP-PLYP-D3(BJ) against ωB97M-V": {"on_each_member's_sign": {"agree": 8, "disagree": 0}, "on_each_pair's_order": {"agree": 24, "disagree": 0, "too_close_to_tell": 4}, "mean_difference": 0.11, "mean_absolute_difference_as_percent_of_the_mean_size": 4.6, "mean_absolute_difference_in_changes_between_members_as_percent_of_their_mean_size": 10.2}}}, {"quantity": "the threshold at 0 K of dissociative ionisation, in eV", "methods_and_checks": ["A threshold is the least energy that an electron has to bring for the parts at rest, with no barrier or resonance calculated, and a negative one means that the step gives out energy. Single points in PySCF, in a triple-zeta basis with diffuse functions (quadruple zeta for CCSD(T)), on ωB97X-D3(BJ) structures, with a shared spin–orbit shift and, unless the value is vertical, zero-point energy. A member may never have been made. Each ion has the lowest form that any start reached. Other isomers weren't searched for, and may lie lower. The check that follows covers only the members that are marked as within it. On 16 measured thresholds of dissociative ionisation (of halomethanes, three hydrides and three carbonyls), ωB97M-V is off by a mean of 0.25 eV (2.1%), which passes the limit of 3% that was set beforehand, as do its trends."], "members": [{"member": "e⁻ + ZrCpH3 → ZrCpH2⁺ + H + 2 e⁻ (X = H)", "ωB97M-V": 9.39, "PBE0-D3(BJ)": 9.2, "r²SCAN-D4": 9.3, "B2GP-PLYP-D3(BJ)": 9.3, "CCSD(T)": 9.42}, {"member": "e⁻ + ZrCpMe3 → ZrCpMe2⁺ + CH3 + 2 e⁻ (X = Me)", "ωB97M-V": 9.02, "PBE0-D3(BJ)": 8.84, "r²SCAN-D4": 8.76, "B2GP-PLYP-D3(BJ)": 8.95}, {"member": "e⁻ + ZrCpF3 → ZrCpF2⁺ + F + 2 e⁻ (X = F)", "ωB97M-V": 13.2, "PBE0-D3(BJ)": 13.06, "r²SCAN-D4": 13.24, "B2GP-PLYP-D3(BJ)": 13.22}, {"member": "e⁻ + ZrCpCl3 → ZrCpCl2⁺ + Cl + 2 e⁻ (X = Cl)", "ωB97M-V": 11.61, "PBE0-D3(BJ)": 11.55, "r²SCAN-D4": 11.64, "B2GP-PLYP-D3(BJ)": 11.65}, {"member": "e⁻ + ZrCpBr3 → ZrCpBr2⁺ + Br + 2 e⁻ (X = Br)", "ωB97M-V": 10.81, "PBE0-D3(BJ)": 10.84, "r²SCAN-D4": 10.92, "B2GP-PLYP-D3(BJ)": 10.96}, {"member": "e⁻ + ZrCp(NH2)3 → ZrCp(NH2)2⁺ + NH2 + 2 e⁻ (X = NH2, amido)", "ωB97M-V": 9.62, "PBE0-D3(BJ)": 9.46, "r²SCAN-D4": 9.46, "B2GP-PLYP-D3(BJ)": 9.62}, {"member": "e⁻ + ZrCp(NMe2)3 → ZrCp(NMe2)2⁺ + NMe2 + 2 e⁻ (X = NMe2, dimethylamido)", "ωB97M-V": 8.8, "PBE0-D3(BJ)": 8.62, "r²SCAN-D4": 8.56, "B2GP-PLYP-D3(BJ)": 8.81}, {"member": "e⁻ + ZrCp(OH)3 → ZrCp(OH)2⁺ + OH + 2 e⁻ (X = OH, hydroxo)", "ωB97M-V": 10.95, "PBE0-D3(BJ)": 10.81, "r²SCAN-D4": 10.93, "B2GP-PLYP-D3(BJ)": 10.97}], "agreement": {"margin": 0.05, "all methods": {"on_each_member's_sign": {"agree": 8, "disagree": 0}, "on_each_pair's_order": {"agree": 27, "disagree": 0, "too_close_to_tell": 1}}, "PBE0-D3(BJ) against ωB97M-V": {"on_each_member's_sign": {"agree": 8, "disagree": 0}, "on_each_pair's_order": {"agree": 27, "disagree": 0, "too_close_to_tell": 1}, "mean_difference": -0.127, "mean_absolute_difference_as_percent_of_the_mean_size": 1.3, "mean_absolute_difference_in_changes_between_members_as_percent_of_their_mean_size": 4.6}, "r²SCAN-D4 against ωB97M-V": {"on_each_member's_sign": {"agree": 8, "disagree": 0}, "on_each_pair's_order": {"agree": 27, "disagree": 0, "too_close_to_tell": 1}, "mean_difference": -0.0737, "mean_absolute_difference_as_percent_of_the_mean_size": 1.1, "mean_absolute_difference_in_changes_between_members_as_percent_of_their_mean_size": 9.3}, "B2GP-PLYP-D3(BJ) against ωB97M-V": {"on_each_member's_sign": {"agree": 8, "disagree": 0}, "on_each_pair's_order": {"agree": 27, "disagree": 0, "too_close_to_tell": 1}, "mean_difference": 0.01, "mean_absolute_difference_as_percent_of_the_mean_size": 0.5, "mean_absolute_difference_in_changes_between_members_as_percent_of_their_mean_size": 4.6}}}, {"quantity": "the threshold at 0 K of dissociative attachment, with the electron on what remains, in eV", "methods_and_checks": ["A threshold is the least energy that an electron has to bring for the parts at rest, with no barrier or resonance calculated, and a negative one means that the step gives out energy. Single points in PySCF, in a triple-zeta basis with diffuse functions (quadruple zeta for CCSD(T)), on ωB97X-D3(BJ) structures, with a shared spin–orbit shift and, unless the value is vertical, zero-point energy. A member may never have been made. Each ion has the lowest form that any start reached. Other isomers weren't searched for, and may lie lower. Thresholds of attachment aren't checked against measurements."], "members": [{"member": "e⁻ + ZrCpH3 → ZrCpH2⁻ + H (X = H)", "ωB97M-V": 2.44, "PBE0-D3(BJ)": 2.25, "r²SCAN-D4": 2.25, "B2GP-PLYP-D3(BJ)": 2.44, "CCSD(T)": 2.42}, {"member": "e⁻ + ZrCpMe3 → ZrCpMe2⁻ + CH3 (X = Me)", "note": "The methods disagree on the spin of ZrCpMe2⁻: the triplet is lower in PBE0-D3(BJ) and r²SCAN-D4, by up to 0.16 eV. The relaxed ZrCpMe2⁻ is taken as the singlet in every method.", "ωB97M-V": 2.79, "PBE0-D3(BJ)": 2.76, "r²SCAN-D4": 2.64, "B2GP-PLYP-D3(BJ)": 2.68}, {"member": "e⁻ + ZrCpF3 → ZrCpF2⁻ + F (X = F)", "ωB97M-V": 6.0, "PBE0-D3(BJ)": 5.92, "r²SCAN-D4": 6.08, "B2GP-PLYP-D3(BJ)": 5.96}, {"member": "e⁻ + ZrCpCl3 → ZrCpCl2⁻ + Cl (X = Cl)", "note": "The singlet of ZrCpCl2⁻ lies too close to its triplet to be sure of its spin.", "ωB97M-V": 3.78, "PBE0-D3(BJ)": 3.71, "r²SCAN-D4": 3.77, "B2GP-PLYP-D3(BJ)": 3.94}, {"member": "e⁻ + ZrCpBr3 → ZrCpBr2⁻ + Br (X = Br)", "note": "The singlet of ZrCpBr2⁻ lies too close to its triplet to be sure of its spin.", "ωB97M-V": 2.8, "PBE0-D3(BJ)": 2.88, "r²SCAN-D4": 2.93, "B2GP-PLYP-D3(BJ)": 3.16}, {"member": "e⁻ + ZrCp(NMe2)3 → ZrCp(NMe2)2⁻ + NMe2 (X = NMe2, dimethylamido)", "note": "The triplet of ZrCp(NMe2)2⁻ lies too close to its singlet to be sure of its spin.", "ωB97M-V": 3.55, "PBE0-D3(BJ)": 3.41, "r²SCAN-D4": 3.29, "B2GP-PLYP-D3(BJ)": 3.56}], "agreement": {"margin": 0.05, "all methods": {"on_each_member's_sign": {"agree": 6, "disagree": 0}, "on_each_pair's_order": {"agree": 14, "disagree": 0, "too_close_to_tell": 1}}, "PBE0-D3(BJ) against ωB97M-V": {"on_each_member's_sign": {"agree": 6, "disagree": 0}, "on_each_pair's_order": {"agree": 14, "disagree": 0, "too_close_to_tell": 1}, "mean_difference": -0.0717, "mean_absolute_difference_as_percent_of_the_mean_size": 2.8, "mean_absolute_difference_in_changes_between_members_as_percent_of_their_mean_size": 7.9}, "r²SCAN-D4 against ωB97M-V": {"on_each_member's_sign": {"agree": 6, "disagree": 0}, "on_each_pair's_order": {"agree": 14, "disagree": 0, "too_close_to_tell": 1}, "mean_difference": -0.0667, "mean_absolute_difference_as_percent_of_the_mean_size": 3.8, "mean_absolute_difference_in_changes_between_members_as_percent_of_their_mean_size": 13.5}, "B2GP-PLYP-D3(BJ) against ωB97M-V": {"on_each_member's_sign": {"agree": 6, "disagree": 0}, "on_each_pair's_order": {"agree": 14, "disagree": 0, "too_close_to_tell": 1}, "mean_difference": 0.0633, "mean_absolute_difference_as_percent_of_the_mean_size": 3.2, "mean_absolute_difference_in_changes_between_members_as_percent_of_their_mean_size": 13.8}}}]}